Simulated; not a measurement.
{"formula": "C22H28Cd2Cl2N4O6", "space_group": "P-1", "property": "Bader charges", "method": {"name": "r²SCAN+rVV10, with Bader's analysis of the density", "program": "our DFT code", "known_error": "In our tests on over 100 crystals, our DFT code's and VASP's mean charges of an element differed by 0.01 e in the median, and by about 0.3 e at most, in perchlorates, where our DFT code's match a calculation with all the electrons."}, "notes": ["Sites are numbered by element in the order of the structure's list, and are given only where an element's atoms differ by 0.05 e or more.", "A Bader charge is not an oxidation state: in a salt it's usually smaller, and in an alloy it also counts how the atoms share the space.", "Our own script averages the atoms' charges, and gives any maximum of the density on a bond between two like atoms of a non-metal or metalloid to those atoms.", "The remaining notes are on the crystal's structure and ground state.", "The gap in r²SCAN+rVV10 is typically 20 to 30% too narrow, by our tests."], "values": {"mean_charges_e": {"N": -1.34, "H": 0.13, "Cd": 1.3, "C": 0.36, "O": -1.24, "Cl": -0.67}, "charges_of_unlike_sites_e": {"N1": -1.31, "N2": -1.37, "H1": 0.08, "H2": 0.07, "H3": 0.08, "H4": 0.05, "H5": 0.03, "H6": 0.53, "H7": 0.07, "H8": 0.01, "H9": 0.05, "H10": 0.03, "H11": 0.05, "H12": 0.05, "H13": 0.04, "H14": 0.65, "C1": -0.02, "C2": 0.42, "C3": -0.04, "C4": 0.04, "C5": 1.11, "C6": 0.39, "C7": -0.04, "C8": 0.0, "C9": 1.69, "C10": -0.04, "C11": 0.47, "O1": -1.28, "O2": -1.26, "O3": -1.2}, "mean_basin_volumes_Å3": {"N": 14.2, "H": 6.2, "Cd": 15.8, "C": 9.5, "O": 16.2, "Cl": 32.7}}, "structure": {"cell": {"a": 7.177, "b": 9.408, "c": 10.245, "alpha": 98.9, "beta": 98.25, "gamma": 90.66}, "sites": [["N", "2i", 0.0175, 0.1849, 0.3071], ["N", "2i", 0.1966, 0.2566, 0.5023], ["H", "2i", 0.0556, 0.6429, 0.1957], ["H", "2i", 0.0545, 0.9215, 0.3689], ["H", "2i", 0.0687, 0.6116, 0.8697], ["H", "2i", 0.2123, 0.9789, 0.519], ["H", "2i", 0.2531, 0.7214, 0.4109], ["H", "2i", 0.251, 0.2458, 0.5988], ["H", "2i", 0.334, 0.5521, 0.5735], ["H", "2i", 0.3829, 0.8154, 0.6358], ["H", "2i", 0.36, 0.4323, 0.8526], ["H", "2i", 0.4181, 0.2695, 0.2898], ["H", "2i", 0.4404, 0.6263, 0.0482], ["H", "2i", 0.5418, 0.3465, 0.7749], ["H", "2i", 0.4304, 0.0781, 0.259], ["H", "2i", 0.4849, 0.8188, 0.9165], ["Cd", "2i", 0.1459, 0.963, 0.8677], ["C", "2i", 0.0167, 0.4248, 0.2262], ["C", "2i", 0.0627, 0.33, 0.3166], ["C", "2i", 0.0865, 0.5656, 0.2634], ["C", "2i", 0.0816, 0.0022, 0.4586], ["C", "2i", 0.0997, 0.146, 0.4198], ["C", "2i", 0.1758, 0.3768, 0.4406], ["C", "2i", 0.2002, 0.6106, 0.3868], ["C", "2i", 0.247, 0.5173, 0.4781], ["C", "2i", 0.359, 0.2069, 0.8495], ["C", "2i", 0.4635, 0.3481, 0.8586], ["C", "2i", 0.4878, 0.8202, 0.7248], ["O", "2i", 0.2711, 0.1475, 0.7389], ["O", "2i", 0.3552, 0.1512, 0.9545], ["O", "2i", 0.3897, 0.8081, 0.8344], ["Cl", "2i", 0.1417, 0.8746, 0.0927]], "relaxed_in": "r²SCAN+rVV10", "starting_structure": "a measured one from the Crystallography Open Database"}, "ground_state": {"method": "r²SCAN+rVV10", "program": "our DFT code", "energy_above_hull_meV_per_atom": 135, "magnetic_order": "none"}, "notes_on_the_results": {"notes": ["The basins leave out 6% of the cell, where the density is under 0.001 electrons per bohr³.", "The remaining notes are on the crystal's structure and ground state.", "Its volume ends 6% smaller than in the measured structure from which it began. The calculation leaves out thermal and zero-point expansion."]}, "run_times": {"this_property": ["Our DFT code, r²SCAN+rVV10 single point with Bader charges (64 atoms, 64 k-points): 40 s on 16 vCPUs (AMD EPYC)."]}}